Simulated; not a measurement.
{"formula": "CaGa", "space_group": "Pnma", "property": "Bader charges", "method": {"name": "r²SCAN, with Bader's analysis of the density", "program": "our DFT code", "known_error": "In our tests on over 100 crystals, our DFT code's and VASP's mean charges of an element differed by 0.01 e in the median, and by about 0.3 e at most, in perchlorates, where our DFT code's match a calculation with all the electrons."}, "notes": ["A Bader charge is not an oxidation state: in a salt it's usually smaller, and in an alloy it also counts how the atoms share the space.", "Our own script averages the atoms' charges, and gives any maximum of the density on a bond between two like atoms of a non-metal or metalloid to those atoms.", "Electrons between the atoms, as in an electride, count as an atom's unless the density has a maximum there."], "structure": {"cell": {"a": 16.302, "b": 4.29, "c": 6.017}, "sites": [["Ca", "4c", 0.035, 0.25, 0.2517], ["Ca", "4c", 0.2868, 0.25, 0.5086], ["Ga", "4c", 0.1124, 0.25, 0.7415], ["Ga", "4c", 0.3596, 0.25, 1.0161]], "relaxed_in": "r²SCAN", "starting_structure": "a calculated one from the Open Quantum Materials Database"}, "values": {"mean_charges_e": {"Ca": 1.35, "Ga": -1.35}, "mean_basin_volumes_Å3": {"Ca": 16.3, "Ga": 36.3}}, "ground_state": {"method": "r²SCAN", "program": "our DFT code", "energy_above_hull_meV_per_atom": 1, "magnetic_order": "none"}, "run_times": {"this_property": ["Our DFT code, r²SCAN single point with Bader charges (16 atoms, 192 k-points): 27 s on 16 vCPUs (Intel Xeon)."]}}